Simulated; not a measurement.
{"formula": "ZnMnS2", "space_group": "R3m", "property": "magnetic ground state among collinear orders", "method": {"name": "r²SCAN", "program": "dft", "known_error": "On insulators without a U in our tests, it told rightly whether a magnet has a net moment or is an antiferromagnet in 124 of 135, missed measured ordered moments by 0.4 μB on average, and gave an order to 9 of 22 that really have none. Its competing phases and elements may have used any of our builds. Put on one zero, their energies agreed within 0.13 meV per atom in nine of ten, but about one magnetic run in fifty ended in another state."}, "notes": ["The moments are spins alone, and a site's is that within a sphere whose radius is about 0.4 of its atom's shortest bond."], "caution": "Some of these results are doubtful; see the notes after them.", "structure": {"cell": {"a": 3.85, "c": 19.146}, "sites": [["Zn", "3a", 0, 0, 0], ["Mn", "3a", 0, 0, 0.4995], ["S", "3a", 0, 0, 0.3733], ["S", "3a", 0, 0, 0.8779]], "relaxed_in": "r²SCAN", "starting_structure": "a calculated one from the Alexandria database"}, "values": {"magnetic_order": "antiferromagnetic", "kind_of_order_is_decided_in_this_method": true, "net_moment_μB_per_formula_unit": 0.0, "site_moments_μB": {"Mn": [4.11, -4.11]}, "list_of_orders": [{"order": "the ground state's order (spins opposed in 2/3 of the Mn–Mn pairs at 3.89 Å, 1/3 at 6.73 Å and 1/3 at 6.76 Å)", "energy_meV_per_magnetic_atom": -119}, {"order": "spins opposed in 2/3 of the Mn–Mn pairs at 3.89 Å, 1/3 at 6.73 Å and half at 6.76 Å", "energy_meV_per_magnetic_atom": -118}, {"order": "spins opposed in 2/3 of the Mn–Mn pairs at 3.89 Å, 2/3 at 6.73 Å and 1/3 at 6.76 Å", "energy_meV_per_magnetic_atom": -117}, {"order": "spins opposed in 2/3 of the Mn–Mn pairs at 3.89 Å, 1/3 at 6.73 Å and 2/3 at 6.76 Å", "energy_meV_per_magnetic_atom": -117}, {"order": "parallel spins", "energy_meV_per_magnetic_atom": 0}]}, "ground_state": {"method": "r²SCAN", "program": "dft", "energy_above_hull_meV_per_atom": 16}, "notes_on_the_results": {"notes": ["By their coarse meshes of k-points, the list's energies can be several meV off.", "Spins are opposed in 2/3 of the Mn–Mn pairs at 3.85 Å. The spins form (110) layers 1.9 Å apart, two up and two down.", "This is the lowest state found from eight collinear starts. The list's distances and energies, per Mn, are from rougher runs with fewer k-points, on the structure relaxed from parallel spins. With the two compared states relaxed and with the full k-points, this state lies 129 meV per Mn below parallel spins. The list leaves out further states, from −115 up.", "By our own fit to the orders' energies, the Mn–Mn pairs at 3.89 Å favour opposed spins, yet this order has 1/3 of them parallel. So a non-collinear order, which this search leaves out, is likely to be lower.", "In its magnetic order, a distortion shifts atoms by up to 0.02 Å, which is averaged out in the structure that is given. Before that averaging, Mn has 4 S at 2.37 to 2.42 Å.", "Without a U, the gap in r²SCAN of a compound with moments on an open d shell can be several times too narrow."]}}